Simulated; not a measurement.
{"step": "Ni(tmeda)Cl2* + AlCl2* → Ni(tmeda)Cl* + AlCl3*", "abbreviations": {"tmeda": "tetramethylethylenediamine, C6H16N2"}, "face": "NiAl(110)", "about": "Part of a network of reactions for the thermal atomic layer deposition of NiAl on itself. The slab was cut from the crystal at rev-vdW-DF2's lattice (a = 2.881 Å), and is 6.2 Å thick, with its lowest 50% of atoms held and Al and Ni outermost. In rev-vdW-DF2 it had the lowest surface energy of 8 endings of 5 low-index faces that aren't polar, each in its smallest cell, at chemical potentials midway between those of the film's equilibria with its two neighbouring solids. In rev-vdW-DF2's tests of this slab with Cl, CO and an adatom, a finer k-mesh than the energies' moved an energy of adsorption by up to 0.02 eV (1.2%), a wider cell (where the site was the same) by 0.01 eV (1.1%), and more held layers by 0.04 eV (2.9%), where the percentages are of those energies' mean size.", "method": "Plane-wave PAW DFT in our DFT code. rev-vdW-DF2 made the structures and vibrations, from starts that learned potentials proposed, and r²SCAN+rVV10, optB88-vdW and RPBE are single points on those structures. optB88-vdW is close kin to rev-vdW-DF2, so their agreement shows little, and RPBE has no dispersion, so it binds large fragments too weakly. A star marks what is adsorbed. Each fragment is alone in its cell on a clean face, where a film that grows is crowded and rough. Energies are electronic, with no zero-point energy unless they say so. The slab is Al56Ni56, with its lowest 56 atoms held, in a cell of 1.64 nm² by 25 Å, with a dipole correction. Its k-mesh is 2×2 shifted for structures and 3×3 for energies, which are extrapolated from a Gaussian smearing of 0.2 eV. Each energy had a search for lower electronic states. rev-vdW-DF2's also tested for a magnet, and the other methods have spin only where it found one. Wavenumbers are with the slab held still, so by the reduced mass the stretch of a bond to one of its atoms is too low, by up to about half where that atom is much the lighter. Reactants and products are each at their lowest found, and apart, from runs that aren't among those timed here. For a metal complex that any cycle doses, a whole silane, H2, O2, O3 and N2O, that is only among the forms in which it lands from the gas. Atoms count as bonded within 1.22 times the sum of their covalent radii plus 0.1 Å, and hollows of different stacking aren't told apart.", "search": "The learned potential PET-MAD began 36 scans and 80 guesses with the bonds half made, and refined the lowest, which it also tried at 24 other places. Another learned potential climbed from 32 copies of the lowest tops. DFT tried 3 of the lowest paths, and a lower one may exist. Moves between sites and conformers are taken to be faster than the step. One calculator jumped between all these structures, which is the likely cause of any warning on its trajectory's energy.", "known_errors": ["Against 15 barriers of small molecules on Ru, Rh, Ir and NiAl, derived from measurements (three are those of functionals that match molecular beams, one of them RPBE), the mean absolute error was 0.41 eV (46% of the mean size) in rev-vdW-DF2, 0.50 (55%) in r²SCAN+rVV10, 0.35 (39%) in optB88-vdW and 0.16 (18%) in RPBE. On average rev-vdW-DF2 put the 7 from the gas 0.56 eV (77%) too low, the 5 splittings on the surface 0.29 eV (31%) too low and the 3 recombinations 0.28 eV (22%) too high. In rev-vdW-DF2, 29 differences between them of over 0.2 eV (0.87 on average) were 58% off, and 86% had the right sign. So rev-vdW-DF2 missed our pass mark (0.2 eV and 25%, with differences under 50% off and 85% right in sign). RPBE met it. Trends between faces are barely tested. No measured case had a halogen, a precursor or a large ligand, or was on Mo or a silicide.", "In all 26 whole reactions that were checked against tabulated enthalpies (of metal halides, carbonyls and RuO₄), all four methods put the way from the gaseous precursor to the film too far uphill, by a mean 1.6 to 1.9 eV a molecule (47% to 57% of the mean size). Their spread doesn't show this error, and how it's shared among the steps is unknown.", "A random 162 steps were searched again on PET-MAD alone, about three times as hard and from another seed. In rev-vdW-DF2 its top was over 0.1 eV lower (about 14% of a typical barrier) in 24, and that much higher in 11. Only 10 of the lower ones were converged saddles that lead to the products, and those were at most 0.5 eV lower.", "As a test of the program alone, VASP made r²SCAN+rVV10 single points on the same structures for 1099 steps of smaller fragments without spin. Its barriers differed from our DFT code's by a mean 0.004 eV (0.6% of their mean size), and by at most 0.03."], "outcome": "The top is a saddle that was converged on DFT's forces, with a negative curvature along its mode. DFT relaxations from its two sides gave the structures before and after it. Those could stop at 0.05 eV/Å, so either may be a shelf and no true minimum. It's the highest point of a path of several stages, not all of which DFT followed.", "top_above_the_reactants_eV": {"r²SCAN+rVV10": 0.41, "RPBE": 0.3}, "reaction_energy_eV": {"rev-vdW-DF2": -1.22, "r²SCAN+rVV10": -0.84, "optB88-vdW": -1.21, "RPBE": -0.91, "range": "0.38 eV, 36% of their mean size (0.38 eV without RPBE)", "signs": "agree"}, "rates": {"about": "By transition-state theory, at kT/h over the highest in free energy of the top and the two sides, with no tunnelling, diffusion or count of equivalent paths. Where two fragments meet, a constant is per site, and is to be multiplied by both coverages. The adsorbate's atoms vibrate harmonically on a rigid slab, with imaginary modes and those under 50 cm⁻¹ raised to that, which understates the entropy of what is loosely bound.", "°C": [200, 300, 400], "forward": {"rev-vdW-DF2_zero_point_change_to_the_top_eV": 0.01, "rev-vdW-DF2_prefactor_over_the_top_at_300_°C_per_s": "1.4e+12", "log10_rate_constant_per_s": {"rev-vdW-DF2": [9.6, 10.1, 10.4], "r²SCAN+rVV10": [7.7, 8.5, 9.0], "optB88-vdW": [9.6, 10.0, 10.4], "RPBE": [8.9, 9.5, 9.9], "range": [1.9, 1.6, 1.4], "range_without_RPBE": [1.9, 1.6, 1.4]}}, "backward": {"rev-vdW-DF2_zero_point_change_to_the_top_eV": 0.0, "rev-vdW-DF2_prefactor_over_the_top_at_300_°C_per_s": "1.0e+13", "log10_rate_constant_per_s": {"rev-vdW-DF2": [-2.4, 0.3, 2.2], "r²SCAN+rVV10": [-0.4, 2.0, 3.7], "optB88-vdW": [-2.4, 0.3, 2.2], "RPBE": [0.2, 2.4, 4.0], "range": [2.6, 2.1, 1.8], "range_without_RPBE": [2.0, 1.7, 1.5]}}}, "in_rev-vdW-DF2": {"apart": {"Ni(tmeda)Cl2*": "Cl to 1 Al and 1 Ni; Cl to 1 Al", "AlCl2*": "Al to 2 Al and 2 Ni; Cl to 1 Al", "AlCl3*": "Al to 2 Al and 1 Ni; Cl to 1 Al (×2)", "Ni(tmeda)Cl*": "Ni to 2 Al and 2 Ni; N to 1 Al; Cl to 1 Ni"}, "along_the_path": {"before": {"eV_against_the_top_on_the_structures_mesh": -0.37, "parting_Ni1–Cl26_Å": 2.29, "forming_Cl26–Al28_Å": 4.18, "bonded": "Cl to 1 Al (×2); Cl to 1 Al and 1 Ni; Al to 2 Al and 2 Ni"}, "top": {"eV_against_the_top_on_the_structures_mesh": 0.0, "parting_Ni1–Cl26_Å": 2.27, "forming_Cl26–Al28_Å": 2.58, "bonded": "Cl to 1 Al (×2); Cl to 1 Ni; Al to 2 Al and 2 Ni"}, "after": {"eV_against_the_top_on_the_structures_mesh": -0.16, "parting_Ni1–Cl26_Å": 2.27, "forming_Cl26–Al28_Å": 2.33, "bonded": "Cl to 1 Al and 1 Ni; Al to 2 Al and 1 Ni; Cl to 1 Al"}}, "at_the_top": {"bonds_to_the_slab_Å": {"Cl26–Al(s)": [2.74], "Cl27–Ni(s)": [2.36], "Al28–Ni(s)": [2.44, 2.65], "Al28–Al(s)": [2.91, 2.94], "Cl30–Al(s)": [2.68]}, "own_bonds_Å": {"Ni1–N6": 2.05, "C2–N6": 1.48, "N6–C7": 1.48, "N6–C11": 1.49, "C11–C14": 1.51, "Ni1–N17": 2.04, "C14–N17": 1.48, "N17–C18": 1.48, "N17–C22": 1.48, "Ni1–Cl26": 2.27, "Ni1–Cl27": 2.24, "Cl26–Al28": 2.58, "Al28–Cl29": 2.15, "Al28–Cl30": 2.23}, "bader_charge_e": -0.15, "bader_charges_e": {"Ni1": 0.65, "C2": 0.28, "N6": -0.92, "C7": 0.3, "C11": 0.31, "C14": 0.31, "N17": -0.92, "C18": 0.29, "C22": 0.28, "Cl26": -0.72, "Cl27": -0.56, "Al28": 1.88, "Cl29": -0.82, "Cl30": -0.84}, "work_function_eV": {"clean": 4.87, "with_it": 3.52}, "d_band_centre_of_the_bonded_atoms_when_clean_eV": -1.54, "moment_of_the_cell_μB": 0.62, "largest_move_of_a_slab_atom_Å": 0.17, "wavenumbers_cm-1": "43i 34 38 39 48 49 64 66 76 90 92 97 110 135 149 165 172 175 190 191 207 217 229 243 265 276 280 288 290 296 381 381 393 435 443 464 469 477 587 756 783 924 932 978 984 995 1029 1045 1074 1078 1106 1144 1168 1193 1220 1225 1265 1267 1334 1368 1383 1388 1408 1417 1420 1423 1429 1439 1442 1445 1447 1449 1458 1461 2896 2897 2902 2906 2908 2917 2982 2995 2999 3003 3011 3016 3036 3048 3053 3065", "structure_Å": "Ni1 0.00 0.00 3.43; C2 -1.41 -2.49 3.74; H3 -2.21 -1.95 3.21; H4 -1.85 -3.30 4.35; H5 -0.75 -2.93 2.98; N6 -0.63 -1.56 4.60; C7 0.44 -2.33 5.27; H8 1.05 -2.85 4.53; H9 1.09 -1.64 5.83; H10 0.00 -3.07 5.97; C11 -1.51 -0.96 5.63; H12 -2.17 -1.73 6.07; H13 -0.86 -0.59 6.44; C14 -2.31 0.17 5.03; H15 -2.92 0.68 5.81; H16 -3.01 -0.21 4.27; N17 -1.41 1.14 4.36; C18 -0.69 1.97 5.35; H19 -0.04 2.68 4.81; H20 -1.41 2.54 5.98; H21 -0.05 1.35 6.00; C22 -2.22 2.02 3.50; H23 -1.58 2.76 3.02; H24 -2.99 2.54 4.10; H25 -2.71 1.42 2.72; Cl26 1.54 -1.33 2.44; Cl27 0.77 1.74 2.24; Al28 4.01 -0.75 1.99; Cl29 4.17 0.66 3.60; Cl30 4.91 -2.65 2.75; Al(s) 0.39 -1.00 -0.02; Ni(s) 0.41 1.54 -0.08; Al(s) 2.80 0.82 -0.14; Al(s) 5.17 -2.67 0.08; Ni(s) 5.06 -0.15 -0.13; Ni(s) 2.86 -1.70 -0.20"}}, "notes": ["Ni(tmeda)Cl2* is taken as it lands from the gas, with no full bond from its Ni to the slab. A form with one may be much lower, and may be the one in which it lands on another face.", "Whatever has over nine atoms other than H is in a wider cell than the rest. Each energy is taken against its own cell's clean slab."], "notes_on_the_results": {"doubts": ["The minimum just before the top, with the reactants side by side, lies 0.14 eV below them apart, so the barrier from there is that much higher."]}, "run_times": ["a search for a fragment's poses with the learned potential PET-MAD (139 atoms): 612 s on 16 vCPUs (AMD EPYC).", "a search for a step's saddles with the learned potential PET-MAD (142 atoms): 5,179 s on 16 vCPUs (Intel Xeon).", "rev-vdW-DF2 search for a saddle and its ends in our DFT code, with the learned potential PET-MAD choosing the steps (142 atoms): 3,509 s on 16 vCPUs (AMD EPYC).", "rev-vdW-DF2 relaxation of a slab in our DFT code (112 atoms): 39 s on 16 vCPUs (AMD EPYC).", "rev-vdW-DF2 single point on a slab in our DFT code, with a search for lower electronic states, 2 runs (112 atoms): 30 to 340 s each on 16 vCPUs (AMD EPYC).", "r²SCAN+rVV10 single point on a slab in our DFT code, with a search for lower electronic states (112 atoms): 181 s on 16 vCPUs (AMD EPYC).", "optB88-vdW single point on a slab in our DFT code, with a search for lower electronic states (112 atoms): 49 s on 16 vCPUs (AMD EPYC).", "RPBE single point on a slab in our DFT code, with a search for lower electronic states (112 atoms): 39 s on 16 vCPUs (AMD EPYC).", "searches for saddles and their ends with a learned potential, and not DFT (142 atoms): 36 s on one shared H100.", "rev-vdW-DF2 single point on a slab in our DFT code, with a search for lower electronic states (142 atoms): 358 s on 32 vCPUs (AMD EPYC).", "r²SCAN+rVV10 single point on a slab in our DFT code, with a search for lower electronic states (142 atoms): 407 s on 32 vCPUs (AMD EPYC).", "optB88-vdW single point on a slab in our DFT code, with a search for lower electronic states (142 atoms): 530 s on 32 vCPUs (AMD EPYC).", "RPBE single point on a slab in our DFT code, with a search for lower electronic states (142 atoms): 233 s on 32 vCPUs (AMD EPYC).", "rev-vdW-DF2 force constants of an adsorbate by finite differences in our DFT code, 5 runs (142 atoms): 1,565 to 4,945 s each on 16 vCPUs (AMD EPYC, Intel Xeon)."]}